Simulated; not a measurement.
{"formula": "Fe6Ge2P", "space_group": "P-62m", "property": "magnetic ground state among collinear orders", "method": {"name": "r²SCAN", "program": "dft", "known_error": "On metals of V to Ni other than oxides and halides in our tests, it told rightly whether a magnet has a net moment or is an antiferromagnet in 82 of 96, made strong magnets' net moments 14% too large on average, and gave moments to 13 of 22 that have no magnetic order. Its competing phases and elements may have used any of our builds. Put on one zero, their energies agreed within 0.13 meV per atom in nine of ten, but about one magnetic run in fifty ended in another state."}, "notes": ["The moments are spins alone, and a site's is that within a sphere whose radius is about 0.4 of its atom's shortest bond.", "A label such as Fe1 counts that element's sites, in the structure's order.", "Moments that are too large can reverse the polarisation's sign, as they do in iron.", "r²SCAN puts the magnetic metals Cr, Fe and Co too low in energy beside many of their compounds, so one that has been made can seem unstable, most of all where that element is among its competing phases.", "In our tests r²SCAN made most magnetic metals' net moments too large, a few by over half. A weak moment can be several times too large, and even a large one may not be real."], "caution": "Some of these results are doubtful; see the notes after them.", "values": {"magnetic_order": "ferromagnetic", "kind_of_order_is_decided_in_this_method": true, "net_moment_μB_per_formula_unit": 12.67, "magnetisation_T": 1.37, "site_moments_μB": {"Fe1": 1.89, "Fe2": 2.57, "Ge": -0.09, "P": -0.08}, "spin_polarisation_at_fermi_level_percent": -35, "list_of_orders": [{"order": "parallel spins", "energy_meV_per_magnetic_atom": 0}, {"order": "spins opposed in none of the Fe1–Fe2 pairs at 2.66 Å and 2/3 at 2.76 Å", "energy_meV_per_magnetic_atom": 69}, {"order": "spins opposed in 1/3 of the Fe1–Fe2 pairs at 2.66 Å and 1/3 at 2.76 Å", "energy_meV_per_magnetic_atom": 85}, {"order": "spins opposed in 2/3 of the Fe1–Fe2 pairs at 2.66 Å and none at 2.76 Å", "energy_meV_per_magnetic_atom": 173}, {"order": "spins opposed in all of the Fe1–Fe2 pairs at 2.66 Å and 1/3 at 2.76 Å", "energy_meV_per_magnetic_atom": 256}]}, "structure": {"cell": {"a": 6.357, "c": 3.08}, "sites": [["Fe", "3f", 0.2516, 0, 0], ["Fe", "3g", 0.6124, 0, 0.5], ["Ge", "2c", "1/3", "2/3", 0], ["P", "1b", 0, 0, 0.5]], "relaxed_in": "r²SCAN", "starting_structure": "a guess, made by putting other elements into another crystal's structure, and relaxing or resizing it with learned potentials"}, "ground_state": {"method": "r²SCAN", "program": "dft", "energy_above_hull_meV_per_atom": 48}, "notes_on_the_results": {"notes": ["By their coarse meshes of k-points, the list's energies can be several meV off.", "The polarisation is averaged over about 0.1 eV, and is negative since it favours the minority spin.", "This is the lowest state found from 15 collinear starts. The list's distances and energies, per Fe, are from rougher runs with fewer k-points, on the structure relaxed from parallel spins. With the two compared states relaxed and with the full k-points, the best other state lies 34 meV per Fe higher. The list leaves out further states, from +174 up.", "The best other state, which lay at +69 meV per Fe in the rougher runs, has relaxed into a structure that differs from the ground state's by a strain of up to 2.2% and shifts of up to 0.15 Å. A start with parallel spins that is relaxed from there reaches no clearly lower form."]}}